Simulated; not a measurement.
{"formula": "Rb2SiS3", "space_group": "C2/m", "property": "dielectric response", "method": {"name": "r²SCAN perturbation theory for the field, and r²SCAN+rVV10 finite displacements for the vibrations, at 0 K", "program": "dft", "known_error": "In our tests against measurements, in r²SCAN, electronic permittivities of main-group and closed-shell compounds were typically 4% too high (65 crystals), and static ones under 20 were 4% off (85, mostly measured at room temperature)."}, "notes": ["The indices and the reflectance, at normal incidence, hold well below the gap and above the vibrations, and the polarisability is by Clausius and Mossotti's relation. A single permittivity is a mean over directions, and the single index and the reflectance follow from the mean electronic permittivity. The principal indices are listed lowest first, and the birefringence is their spread.", "Tensors have x along a and y in the plane of a and b, and a Born tensor is that of the atom at its site's listed position, with a row for each direction of the field. An element's sites are numbered in the structure's order.", "The listed frequencies are harmonic, at Γ and transverse, with each degenerate set given once. Stability away from Γ wasn't calculated.", "The remaining notes are on the crystal's structure and ground state.", "The gap in r²SCAN+rVV10 is typically 20 to 30% too narrow, by our tests."], "values": {"static_permittivity": 6.46, "electronic_permittivity": 3.3, "ionic_permittivity": 3.16, "refractive_index": 1.82, "principal_refractive_indices": [1.749, 1.821, 1.875], "birefringence": 0.125, "reflectance_below_the_gap": 0.084, "electronic_polarisability_Å3_per_formula_unit": 18.0, "static_permittivity_tensor": [[7.21, 0, -0.11], [0, 5.86, 0], [-0.11, 0, 6.3]], "electronic_permittivity_tensor": [[3.34, 0, 0.06], [0, 3.06, 0], [0.06, 0, 3.49]], "born_charges_e": [{"site": "Rb1", "mean": 1.23, "tensor": [[1.12, 0, 0.22], [0, 1.27, 0], [0.14, 0, 1.3]]}, {"site": "Rb2", "mean": 1.23, "tensor": [[1.28, 0, -0.14], [0, 1.21, 0], [-0.07, 0, 1.2]]}, {"site": "Si", "mean": 2.37, "tensor": [[2.67, 0, 0.18], [0, 1.27, 0], [0.19, 0, 3.18]]}, {"site": "S1", "mean": -1.57, "tensor": [[-1.01, 0, -0.47], [0, -1.65, 0], [-0.46, 0, -2.04]]}, {"site": "S2", "mean": -1.65, "tensor": [[-2.49, 0, -0.2], [0, -1.06, 0], [-0.36, 0, -1.4]]}, {"site": "S3", "mean": -1.62, "tensor": [[-1.57, 0, 0.41], [0, -1.05, 0], [0.57, 0, -2.24]]}], "infrared_active_frequencies_cm-1": [58, 61, 76, 81, 98, 116, 134, 140, 192, 223, 243, 379, 491, 491, 591], "permittivity_that_each_adds": [0.03, 0.8, 0.07, 0.12, 0.81, 0.49, 0.24, 0.0, 0.03, 0.1, 0.01, 0.04, 0.23, 0.06, 0.13], "other_optical_frequencies_cm-1": [35, 55, 55, 64, 79, 84, 95, 108, 129, 167, 180, 203, 239, 278, 349, 396, 559, 589], "highest_polar_longitudinal_frequency_cm-1": 626}, "structure": {"cell": {"a": 13.145, "b": 6.821, "c": 9.48, "beta": 124.97}, "sites": [["Rb", "4i", 0.0809, 0, 0.3615], ["Rb", "4i", 0.303, 0, 0.1868], ["Si", "4i", 0.3844, 0, 0.8207], ["S", "4g", 0, 0.2627, 0], ["S", "4i", 0.2106, 0, 0.7773], ["S", "4i", 0.389, 0, 0.6059]], "relaxed_in": "r²SCAN+rVV10", "starting_structure": "a measured one from the Crystallography Open Database"}, "ground_state": {"method": "r²SCAN+rVV10", "program": "dft", "energy_above_hull_meV_per_atom": 0, "magnetic_order": "none"}, "notes_on_the_results": {"notes": ["Of the 3.16 that the ions add to the mean permittivity, 0.81 comes from the vibration at 98 cm⁻¹ (kinetic energy 44% S, 42% Rb and 14% Si), 0.80 from that at 61 cm⁻¹ (50% Rb and 45% S) and 0.49 from that at 116 cm⁻¹ (48% Rb, 38% S and 14% Si). The polar vibrations' mean frequency, weighted by what each adds and taken over inverse squares, is 90 cm⁻¹.", "The lowest optical vibration's kinetic energy is 55% Rb and 43% S, and the highest one's 65% Si and 35% S.", "The structure's symmetry forbids piezoelectricity."]}, "run_times": {"this_property": ["r²SCAN+rVV10 finite-difference Γ-point phonons with their ground state (12 atoms, 36 k-points): 64 s on 16 vCPUs (AMD EPYC).", "r²SCAN DFPT permittivity and Born charges with their ground state (12 atoms, 36 k-points, further k-points of its own for the field's response): 19 s on 16 vCPUs (AMD EPYC).", "Together these used 22 vCPU-minutes."]}}